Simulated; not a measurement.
{"formula": "Ba3CdIrO6", "space_group": "R-3c", "property": "refractive index and optical absorption", "method": {"name": "r²SCAN by independent particles, moved to HSE06's gap, without excitons, local fields, phonons or spin–orbit coupling", "program": "The DFT code (and the DFT code for the ground state's spin–orbit coupling)", "known_error": "We have no test on magnets, and in our tests on 54 other crystals with direct gaps over 1.2 eV, it missed the refractive index measured below the gap by 3% on average."}, "notes": ["Spin–orbit coupling, which is left out, may change the gap and this spectrum.", "The onsets share the error of HSE06's gap. In our one test on a magnet of a 4d or 5d metal HSE06's gap was about 2 eV wider than the measured one, and in 44 magnetic insulators of 3d metals it missed by 0.7 eV on average.", "The remaining notes are on the crystal's structure and ground state.", "The ground state's two gaps alone don't show whether spin–orbit coupling has inverted the bands.", "The magnetic orders were compared without spin–orbit coupling, which is strong on Ir, and can change which is lowest.", "r²SCAN can choose the wrong magnetic order, or give one to a crystal that really has none."], "caution": "Some of these results are doubtful; see the notes after them.", "structure": {"cell": {"a": 10.135, "c": 11.968}, "sites": [["Ba", "18e", 0.3603, 0, 0.25], ["Cd", "6a", 0, 0, 0.25], ["Ir", "6b", 0, 0, 0], ["O", "36f", 0.0162, 0.1658, 0.3945]], "relaxed_in": "r²SCAN", "starting_structure": "a guess, made by putting other elements into another crystal's structure, and relaxing or resizing it with learned potentials"}, "values": {"refractive_index_at_long_wavelengths": 2.39, "electronic_permittivity": 5.82, "refractive_index_at_589_nm": 1.42, "refractive_index_at_589_nm_by_polarisation": {"across c": 1.96, "along c": 0.35}, "birefringence_at_long_wavelengths": 0.639, "birefringence_at_589_nm": 1.65, "abbe_number": null, "onset_of_direct_absorption_at_1_per_μm_eV": 1.45, "onset_above_band_gap_eV": 0.17, "onset_of_direct_absorption_at_10_per_μm_eV": 1.51, "direct_absorption_at_589_nm_per_μm": 6.6, "efficiency_of_an_ideal_solar_cell_0.5_μm_thick_by_direct_absorption_percent": 20.0}, "ground_state": {"method": "r²SCAN", "program": "The DFT code, and the DFT code for spin–orbit coupling, in r²SCAN's locally collinear form", "energy_above_hull_meV_per_atom": 0, "magnetic_order": "ferromagnetic", "kind_of_order_is_decided_in_this_method": false}, "notes_on_the_results": {"notes": ["Every transition is moved up by 1.20 eV, which makes the least direct gap 1.45 eV, as in HSE06. The band gap in HSE06 is 1.27 eV, and without phonons nothing is absorbed between the two.", "The transition across r²SCAN's least direct gap, at Γ, is forbidden or nearly so: its Kane energy 2|p|²/m is under 0.01 eV. No transition at that point up to 3.0 eV higher has a mean Kane energy of 1 eV. But absorption is strong just above that gap, so the transition across the least direct gap doesn't describe the edge.", "The polarisations' onsets lie close together: their spread, from where one reaches 1 per μm to where all do, is 0.05 eV.", "Up to 8 eV, the mean ε₂, smoothed by 0.1 eV, has peaks of 7.9 at 1.7 eV, 1.3 at 3.6 eV and 2.6 at 4.4 eV.", "Light of 589 nm lies above the direct gap, so the index there is the real part of a complex one, which we haven't tested and which can change fast with the wavelength. The mean index rises by 0.5687 from 656 to 486 nm, for an Abbe number of 0.8, which doesn't count, since the crystal absorbs at or near those wavelengths.", "The mean indices, the absorption, its onsets and the efficiency are from n and k averaged over the three principal polarisations, whose permittivities are the eigenvalues of the complex tensor. The electronic permittivity is the mean of those eigenvalues in the static limit, and so needn't be the mean index squared. At 589 nm the three polarisations have indices of 0.34, 1.93 and 1.99, and coefficients 4πk/λ of 19, 0.52 and 0.41 per μm. The calculated state has less symmetry than the space group, so the principal polarisations aren't those that the space group singles out, and this spectrum is that of one domain. A figure across c is from ε averaged over that plane. Where the polarisations differ much, a real film or powder can be far from their mean, depending on its grains' size and orientation. Strong transitions at lower photon energies push at least one polarisation's ε₁ near or below zero there. Local fields and those transitions' lifetimes would move and weaken that resonance, so the values at this wavelength are only rough.", "Sunlight (AM1.5G) offers 36.5 mA/cm² above the band gap of 1.27 eV, of which a film 500 nm thick on a mirror, with no reflection at its front, absorbs 22.5 by direct transitions. With only the radiative loss of a perfect absorber with that gap, a film's efficiency would be 20.0%. That is as uncertain as the absorption near the edge.", "The shift exceeds the gap that it corrects, so the strength of the absorption near the edge is uncertain. Where that absorption is strong, the index is uncertain too, even at long wavelengths. In a magnet one shift for all transitions is crude, and those within an ion's own shell, which colour many such crystals, are missing. Its magnetic order, with its orbitals, has less symmetry than the given structure, and so adds to any difference between polarisations. Domains, or warmth, would average that part out. If p, d or f levels of Ir form a band edge, spin–orbit coupling mixes them, which can brighten a weak or forbidden transition, though not one that parity forbids.", "The order of its orbitals, or a slight distortion, splits polarisations that the given structure makes alike, so the spread of the onsets is unsure, and the birefringence may owe something to that order.", "HSE06 can hold up moments and open a false gap in a compound of a 4d or 5d metal that is really a metal, as many ruthenates and molybdates are.", "The remaining notes are on the crystal's structure and ground state.", "The magnetic order is undecided, since the lowest states are too close to rank with confidence.", "A distortion to a lower symmetry strains the crystal by up to 0.8% and shifts atoms by up to 0.04 Å, which is averaged out in the structure that is given.", "Without a U, the gap in r²SCAN of a compound with moments on an open d shell can be several times too narrow.", "Spin–orbit coupling takes the ground state's largest spin moment from 0.46 to 0.13 μB.", "The two runs' gaps are 0.31 eV with the coupling and 0.09 eV without it. The gap with the coupling is given as it stands, so its difference from the ground state's own gap includes the change of PAW data. With the coupling, single spins ended up to 63° from their starting order and axis, so its changes include that.", "With spin–orbit coupling, Ir's spin density can point many ways within each atom, and r²SCAN has no unique form for that. The run with it takes the locally collinear form, which follows the spin's direction at each point. The gap and Ir's spin can depend strongly on that choice, and on the code. The projected form, which is the DFT code's default and takes only the spin along one axis, tends to give narrower gaps, and the multicollinear form wider ones. None is known to be the most accurate."]}, "run_times": {"this_property": ["HSE06 single point with band energies (22 atoms, 3×3×3 k-mesh, bands at 8 k-points, spin-polarised): 2.5 min on 16 vCPUs (Intel Xeon).", "r²SCAN single point with independent-particle optics (22 atoms, 250 k-points, 217 bands, k·p interpolation between the k-points, spin-polarised): 2.1 min on 16 vCPUs (Intel Xeon).", "r²SCAN single point with independent-particle optics (22 atoms, 250 k-points, 1 k-point for the optics, 66 empty bands, spin-polarised): 3.3 min on 16 vCPUs (Intel Xeon).", "Together these used 2.1 vCPU-hours."]}}